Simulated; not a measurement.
{"formula": "Ag2ZnSiSe4", "space_group": "I-4", "property": "point defect", "of": {"defect": "Ag on Zn's site"}, "method": {"name": "HSE06 supercell at one k-point, with the atoms held where r²SCAN left them after a search in PBEsol, and corrected for its size", "program": "VASP 6.6.1, with our DFT code for the band gap and the permittivities, and pydefect 0.10.1 for the correction", "known_error": "This sort of defect wasn't checked systematically, but donors' levels deeper than 0.1 eV were 0.3 eV from measured ones on average, and anion vacancies' 0.5 eV."}, "notes": ["Charges from +3 to −3 were calculated, in a supercell of 48 atoms whose images lie 10.9 Å apart. There, at one mean-value k-point, away from Γ, VASP relaxed 21 defect structures with PBEsol, and then, with r²SCAN, the best at each charge that the defect held. A relaxation stops, often at its first step in the second functional, once it is predicted to gain under 4 meV more in the first or 8 meV in the second, and that gain is counted. One that runs out of steps may have up to 50 meV left. The size correction (after Kumagai and Oba) uses a static permittivity of 9.5 to 10.0 by axis.", "Where Ag has a partly filled d or f shell, its levels are less sure, since its structures and spins are r²SCAN's, and a hybrid too can misplace such a shell.", "Only the nearest neighbours are listed, so longer bonds may be left out.", "The remaining notes are on the crystal's structure and ground state.", "r²SCAN puts Cu's and Ag's filled d levels too high, so such a compound's gap is typically 0.6 to 1.1 eV too narrow, and can close."], "caution": "Some of these results are doubtful; see the notes after them.", "structure": {"cell": {"a": 5.981, "c": 10.79}, "sites": [["Ag", "2a", 0, 0, 0], ["Ag", "2c", 0, 0.5, 0.25], ["Zn", "2b", 0, 0, 0.5], ["Si", "2d", 0, 0.5, 0.75], ["Se", "8g", 0.2096, 0.2645, 0.6295]], "relaxed_in": "r²SCAN", "starting_structure": "a calculated one, made by putting other elements into a structure from the Materials Project or the Crystallography Open Database and relaxing it with the learned potential PET-OMat"}, "values": {"host_band_gap_eV": 1.97, "stable_charges": [0, -1], "transition_levels": [{"charges": "0/-1", "above_valence_band_eV": null, "below_conduction_band_eV": null}]}, "ground_state": {"method": "r²SCAN", "program": "our DFT code", "energy_above_hull_meV_per_atom": 6, "magnetic_order": "none"}, "notes_on_the_results": {"notes": ["VASP then ran HSE06 on five of the defect's structures and on the perfect cell, with the atoms held. Those are the states that were stable in r²SCAN or might become so, and the hybrid hasn't tested any other charge. The valence-band top is the perfect cell's highest level, moved by r²SCAN's step from its k-point to the true top, and the gap of 2.0 eV is HSE06's by our DFT code.", "A carrier is widely spread in the hybrid. In so small a cell its exchange with itself and the size correction then make its level too deep, so that isn't settled. In our tests such acceptors came out 0.15 to 0.35 eV deeper than measured.", "A charge of +1 isn't counted, since its last carriers are probably the band's own, which only so small a cell holds near the defect.", "As the Fermi level rises through the gap, the defect's charge seems to go from +1 to 0, then −1. (+1/0) isn't settled, and came out 0.10 eV above the valence-band top and 1.87 eV below the conduction-band bottom. (0/−1) isn't settled, and came out 0.51 eV above the valence-band top and 1.46 eV below the conduction-band bottom.", "Counting from the valence-band top, the study from r²SCAN's energies, in the same gap, has (0/−1) at 0.34 eV.", "At a charge of −1, it has 4 Se at 2.60 Å, where Zn had 4 Se at 2.45 Å. At a charge of 0, with one unpaired electron, it has 4 Se at 2.57 to 2.63 Å, where Zn had 4 Se at 2.45 Å. At a charge of +1, it has 4 Se at 2.57 to 2.64 Å, where Zn had 4 Se at 2.45 Å.", "At a charge of +1 a carrier has a wide orbital, which in so small a cell gains up to 0.11 eV too much by exchange with itself, so it may be bound that much less."]}, "run_times": {"this_property": ["Our DFT code, r²SCAN single point (8 atoms, 4×4×4 k-mesh): 10 s on 4 vCPUs (AMD EPYC).", "Our DFT code, HSE06 single point with band energies (8 atoms, 75 k-points, bands at 2 k-points): 57 s on 16 vCPUs (AMD EPYC).", "Our DFT code, r²SCAN single point with band energies (8 atoms, 5×5×5 k-mesh, bands at 4 k-points): 11 s on 4 vCPUs (AMD EPYC).", "Our DFT code, r²SCAN DFPT Γ-point phonons, permittivity and Born charges with their ground state (8 atoms, 128 k-points, further k-points of its own for the field's response): 70 s on 16 vCPUs (AMD EPYC).", "pydefect, finite-size charge corrections, 29 runs: 1 to 3 s each on 4 vCPUs (AMD EPYC), summing to 59 s.", "Its runs, timed or not, include those on the perfect crystal, and the semilocal search for the defect's structures."]}}